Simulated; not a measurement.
{"formula": "KCON5", "space_group": "P2_1/c", "property": "orbital make-up of the electronic states", "method": {"name": "r²SCAN, with Löwdin's projections of the states", "program": "our DFT code", "known_error": "In our tests on 61 crystals, our DFT code and VASP agreed within 0.05 eV on a centre and 1 point on a share nine times in ten, but another choice of orbitals often changes a share by 10 to 60% of itself, and typically moves a centre by 0.1 eV, or by 0.3 for an early metal's d and 0.7 for a metal's p."}, "notes": ["Our DFT code projects the states on free atoms' orbitals, made orthogonal by Löwdin's method, and our own script averages over energy, so counts and shares are approximate.", "A shell's centre is the mean energy of the middle 80% of its filled states, over all its element's atoms, and its marks are the means around their 10% and 90% points. Its count includes its share of the bonds, so a formally empty shell has one too.", "Energies are from the valence-band top, and states are counted down to −12 eV, or −17 for K 3p. A shell may have gaps between its marks, so its centre is a mean and needn't be a level. Weight in a distant band can pull a mark far out, and the centre too.", "The shares of the highest filled and the lowest empty state are means over any states that are degenerate with them. Those within 0.3 eV can differ, since a flatter band nearby can outweigh that state.", "The rest of the states lies in shells that aren't named, such as most elements' outer s, or in no orbital, as between the atoms. Most metals' empty p shells aren't projected on, so their neighbours' counts and shares take in part of that weight.", "The remaining notes are on the crystal's structure and ground state.", "The gap in r²SCAN is typically 20 to 30% too narrow, by our tests."], "caution": "Some of these results are doubtful; see the notes after them.", "values": {"filled_shells": {"K 3p": {"electrons_per_atom": 6.0, "centre_eV": -11.98, "lower_mark_eV": -12.1, "upper_mark_eV": -11.8}, "C 2p": {"electrons_per_atom": 2.0, "centre_eV": -5.73, "lower_mark_eV": -11.1, "upper_mark_eV": -0.7}, "O 2p": {"electrons_per_atom": 4.6, "centre_eV": -2.94, "lower_mark_eV": -7.5, "upper_mark_eV": -0.3}, "N 2p": {"electrons_per_atom": 3.0, "centre_eV": -4.6, "lower_mark_eV": -9.6, "upper_mark_eV": -0.9}}, "shares_within_0.3_eV_of_the_valence_band_top_percent": {"O 2p": 48, "N 2p": 36, "C 2p": 14, "the rest": 2}, "shares_within_0.3_eV_of_the_conduction_band_bottom_percent": {"N 2p": 86, "O 2p": 10, "C 2p": 1, "the rest": 3}, "shares_of_the_highest_filled_state_percent": {"O 2p": 45, "N 2p": 38, "C 2p": 14, "the rest": 2}, "shares_of_the_lowest_empty_state_percent": {"N 2p": 83, "O 2p": 14, "the rest": 3}}, "structure": {"cell": {"a": 4.175, "b": 12.656, "c": 7.983, "beta": 94.68}, "sites": [["K", "4e", 0.1027, 0.2334, 0.4685], ["C", "4e", 0.2993, 0.5053, 0.66], ["O", "4e", 0.4424, 0.6789, 0.7565], ["N", "4e", 0.0639, 0.5376, 0.5445], ["N", "4e", 0.3077, 0.0262, 0.6455], ["N", "4e", 0.3504, 0.5753, 0.1792], ["N", "4e", 0.4118, 0.0908, 0.2024], ["N", "4e", 0.4718, 0.578, 0.7554]], "relaxed_in": "r²SCAN", "starting_structure": "a calculated one from the Materials Cloud three-dimensional crystals database, as copied in the data set Massive Atomic Diversity"}, "ground_state": {"method": "r²SCAN", "program": "our DFT code", "energy_above_hull_meV_per_atom": 569, "magnetic_order": "none"}, "notes_on_the_results": {"notes": ["What a shell has below the lowest energy that is counted, as in the 2s bands of N, O and F, is left out, so its count can be short. That limit may run through a band here, so the marks and centres of C 2p may depend on it.", "The highest energy at which K 3p holds most of the states is −11.76 eV, and the next band begins 0.10 eV above that."]}, "run_times": {"this_property": ["Our DFT code, r²SCAN single point with density of states (32 atoms, 72 k-points, 455-point k-mesh for the density of states): 42 s on 16 vCPUs (AMD EPYC)."]}}